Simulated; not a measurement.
{"formula": "Ba2ThTiS6", "space_group": "C2/m", "property": "electric field gradients and quadrupole couplings", "method": {"name": "r²SCAN+rVV10", "program": "dft", "known_error": "In our tests on 74 crystals, 83 quadrupole couplings of various elements lay typically 10% from the measured ones, and within 25% four times in five, though small ones can be far off."}, "notes": ["The gradients are for atoms at rest. Vzz is the tensor's principal value of largest size. A coupling is the size of eQVzz/h, for the isotope's tabulated quadrupole moment Q (Stone, IAEA, INDC(NDS)-0833, 2021). A site's number counts its element's sites in the structure's order.", "Spin–orbit coupling is left out, which can move the gradients at and beside Th. In our tests it moved some heavy elements' by next to nothing, and Bi's in Bi₂Se₃ by over half.", "We haven't compared a gradient at Th with measurement, so the known error doesn't cover it."], "caution": "The crystal's structure or ground state is in some doubt; see the notes after the results.", "structure": {"cell": {"a": 12.291, "b": 7.092, "c": 7.274, "beta": 125.22}, "sites": [["Ba", "4i", 0.2457, 0, 0.7373], ["Th", "2a", 0, 0, 0], ["Ti", "2d", 0, 0.5, 0.5], ["S", "4i", 0.2659, 0, 0.1895], ["S", "8j", 0.0417, 0.262, 0.3082]], "relaxed_in": "r²SCAN+rVV10", "starting_structure": "a calculated one from the Alexandria database"}, "values": {"sites": {"Ba": {"Vzz_1e21_V_per_m2": -4.59, "asymmetry": 0.74, "isotope": "137Ba", "quadrupole_coupling_size_MHz": 26.2, "highest_NQR_line_MHz": 14.2}, "Th": {"Vzz_1e21_V_per_m2": 6.16, "asymmetry": 0.73, "isotope": "229Th", "quadrupole_coupling_size_MHz": 463, "highest_NQR_line_MHz": 128}, "Ti": {"Vzz_1e21_V_per_m2": 0.35, "asymmetry": 0.7, "Vzz_axis": "along b", "isotope": "49Ti", "quadrupole_coupling_size_MHz": 2.08, "highest_NQR_line_MHz": 0.422}, "S1": {"Vzz_1e21_V_per_m2": -2.25, "asymmetry": 0.39, "isotope": "33S", "quadrupole_coupling_size_MHz": 3.78, "highest_NQR_line_MHz": 1.94}, "S2": {"Vzz_1e21_V_per_m2": 1.42, "asymmetry": 0.49, "isotope": "33S", "quadrupole_coupling_size_MHz": 2.38, "highest_NQR_line_MHz": 1.24}}}, "ground_state": {"method": "r²SCAN+rVV10", "program": "dft", "energy_above_hull_meV_per_atom": 81, "magnetic_order": "none"}, "notes_on_the_results": {"notes": ["The remaining notes are on the crystal's structure and ground state.", "At its size, the gap in r²SCAN+rVV10 is typically 20 to 40% too narrow, by our tests, and can be under half the real one."]}, "run_times": {"this_property": ["r²SCAN+rVV10 single point with electric field gradients (10 atoms, 144 k-points): 38 s on 4 vCPUs (Intel Xeon)."]}}